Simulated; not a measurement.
{"formula": "LiIrB", "space_group": "Fddd", "property": "plasma frequency and Fermi velocity", "method": {"name": "r²SCAN", "program": "The DFT code and BoltzTraP2 26.3.1", "known_error": "In our tests on 28 metals, its plasma frequencies missed the measured ones by 13% in the median and were mostly too high, most of all in the magnets Fe and FeSn, at 1.7 and 2.6 times the measured."}, "notes": ["BoltzTraP2 interpolated the bands from 240 irreducible k-points. The sums over the Fermi surface are at 300 K, without spin–orbit coupling. The plasma frequency is Drude's, unscreened. All electrons are taken to have one mean free path λ, which isn't calculated. Correlations that make electrons heavier are left out."], "structure": {"origin_choice": 2, "cell": {"a": 6.131, "b": 9.184, "c": 10.444}, "sites": [["Li", "16c", 0, 0, 0], ["Ir", "16g", 0.125, 0.125, 0.4919], ["B", "16f", 0.125, 0.4487, 0.125]], "relaxed_in": "r²SCAN", "starting_structure": "a measured one from the Crystallography Open Database"}, "values": {"plasma_frequency_eV": 2.14, "rms_fermi_velocity_1e5_m_per_s": 4.97, "resistivity_times_mean_free_path_1e-16_ohm_m2": 55.4, "lowest_plasma_frequency_eV": 1.82, "highest_plasma_frequency_eV": 2.52, "resistivity_times_mean_free_path_along_best_axis_1e-16_ohm_m2": 42.2, "resistivity_times_mean_free_path_along_worst_axis_1e-16_ohm_m2": 76.5}, "ground_state": {"method": "r²SCAN", "program": "dft", "energy_above_hull_meV_per_atom": 0, "magnetic_order": "none"}, "notes_on_the_results": {"notes": ["The plasma frequency is 2.52 eV along b, 2.02 along a and 1.82 along c, with a root mean square of 2.14. On their own k-mesh, these sums have 0.087 states per eV and atom at the Fermi level.", "The resistivity times λ is 42.2 × 10⁻¹⁶ Ω m² along b, 57.6 along a and 76.5 along c, with a harmonic mean of 55.4."]}, "run_times": {"this_property": ["r²SCAN single point with band energies, 3 runs (12 atoms, 7×7×7 k-mesh): from 9 s (bands at 320 k-points) to 13 s (bands at 240 k-points) on 16 vCPUs (AMD EPYC), summing to 34 s.", "BoltzTraP2, band interpolation and Boltzmann transport, 2 runs (12 atoms, 4 bands): 5 s (240 irreducible k-points) and 6 s (99 irreducible k-points) on 4 vCPUs (AMD EPYC).", "Together these used 9.8 vCPU-minutes."]}}